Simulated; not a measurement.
{"formula": "Sc4Pt2Ag3", "space_group": "P-3m1", "property": "optical response and colour of a metal", "method": {"name": "r²SCAN", "program": "dft", "known_error": "In our tests on 21 metals, its reflectance near 633 nm missed the measured one by 4 percentage points in the median, but by 19 to 28 in copper, TiN and AuAl₂, and in an earlier test by 38 in VN."}, "notes": ["The spectrum is that of independent particles, without local fields or spin–orbit coupling. The free electrons' damping isn't calculated, but taken as 0.1 eV. The transitions between bands are smeared by 0.1 eV, and their lifetimes, which would smooth peaks and dips, are left out.", "A reflectance is a flat surface's at normal incidence, and the colour is that of its mirror reflection in daylight. They and ε are means over polarisations. The film is free-standing and has that mean ε, and the sunlight is AM1.5G. The sphere is far smaller than the wavelength, and a value for a range is a mean over photon energy. The dip is the lowest clear local minimum from 390 to 750 nm, and its place is only rough.", "r²SCAN puts the filled d bands of Ag too high, so any transitions from them begin too low, in a true metal by some tenths of an eV.", "The lowest plasmon is taken as the first energy at which ε₁ rises through zero with an ε₂ under 2, or under 5 if that zero is sharp. The strongest peak of energy loss can lie far higher. Over 8 eV ε₁ often grazes zero, so the plasmon can be many eV wide, and another zero could have counted. Its energy hasn't been tested against measurement."], "structure": {"cell": {"a": 4.636, "c": 9.117}, "sites": [["Sc", "2c", 0, 0, 0.3255], ["Sc", "2d", "1/3", "2/3", 0.1156], ["Pt", "2d", "1/3", "2/3", 0.815], ["Ag", "1a", 0, 0, 0], ["Ag", "2d", "1/3", "2/3", 0.4956]], "relaxed_in": "r²SCAN", "starting_structure": "a calculated one from the Alexandria database"}, "values": {"unscreened_plasma_energy_of_free_electrons_eV": 3.36, "least_unscreened_plasma_energy_over_polarisations_eV": 2.57, "polarisation_of_plasmon_and_onset": "across c", "lowest_plasmon_eV": 11.79, "interband_onset_eV": null, "reflectance_percent": {"450 nm": 34, "550 nm": 51, "633 nm": 64, "650 nm": 64}, "permittivity_at_633_nm": {"ε1": -8.5, "ε2": 12}, "dip_in_reflectance": {"wavelength_nm": 420, "reflectance_percent": 32}, "interband_ε2": {"0.5 eV": 76, "0.75 eV": 69, "1 eV": 43, "1.25 eV": 25, "1.5 eV": 19, "2 eV": 11, "3 eV": 7.2, "5 eV": 9.0}, "plasmonic_quality_−ε1/ε2_at_633_nm": 0.73, "colour_CIELAB": {"L*": 77, "a*": 7, "b*": 19, "C*": 21}, "sunlight_absorbed_by_an_opaque_piece_percent": 39, "daylight_through_a_10_nm_film_percent": 45, "width_of_hyperbolic_range_eV": 0.0, "absorption_of_a_small_sphere_in_water_um2_per_um3": {"400 to 700 nm": 27, "700 to 1350 nm": 5.2}, "mean_interband_ε2_from_800_to_2500_nm": 45}, "ground_state": {"method": "r²SCAN", "program": "dft", "energy_above_hull_meV_per_atom": 74, "magnetic_order": "none"}, "notes_on_the_results": {"notes": ["The free electrons' plasma energy is 3.36 eV (3.7 across c and 2.6 along c). The plasmon is given for light polarised across c, where the crystal conducts best. That polarisation's ε₁ first rises through zero at 2.54 eV, but with an ε₂ of 6.5 that is too damped to count as a plasmon. The lowest zero that is sharp, or has little loss, is the plasmon at 11.79 eV.", "Up to 8 eV, the mean ε₂ of the transitions between bands has a local peak of 9.7 at 5.5 eV. For light polarised across c, the ε₂ of the transitions between bands is already over 1 at 0.3 eV, the lowest energy that is looked at, so no onset is given. A clear window, in which it stays under 1 just above the plasmon, is looked for only where the plasmon lies under 5 eV.", "At 633 nm, depending on the polarisation, it reflects 63% across c and 65% along c, a contrast of 2 points.", "Between 0.5 and 5 eV, a small sphere of it in water absorbs with its most prominent peak at 2.28 eV, where its cross-section for each volume is 36 μm² per μm³ and ε is −2.5 + 5.9i for the polarisation that absorbs most. By 5 eV that cross-section has risen further, to 50. The sphere's plasmon needs ε₁ near −3.5 and a small ε₂.", "From 2.54 eV to 2.90 eV, ε₁ is negative for one polarisation and positive for another, and that is the widest of several such stretches. But to count as hyperbolic it has to be larger in size than ε₂ in both, and no such range is 0.05 eV wide. Within that stretch it comes nearest at 2.72 eV, where ε is 1.1 + 6.1i across c and −1.6 + 8.9i along c."]}, "run_times": {"this_property": ["r²SCAN single point with independent-particle optics (9 atoms, 450 k-points, 150 bands, k·p interpolation between the k-points): 1.9 min on 4 vCPUs (Intel Xeon)."]}}